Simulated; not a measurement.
{"formula": "Mg4AuGa", "space_group": "P4/mmm", "property": "electric field gradients and quadrupole couplings", "method": {"name": "r²SCAN", "program": "dft", "known_error": "In our tests on 74 crystals, 83 quadrupole couplings of various elements lay typically 10% from the measured ones, and within 25% four times in five, though small ones can be far off."}, "notes": ["Spin–orbit coupling is left out, which can move the gradients at and beside Au. In our tests it moved some heavy elements' by next to nothing, and Bi's in Bi₂Se₃ by over half."], "caution": "Some of these results are doubtful; see the notes after them.", "structure": {"cell": {"a": 4.547, "c": 6.394}, "sites": [["Mg", "4i", 0, 0.5, 0.2485], ["Au", "1a", 0, 0, 0], ["Ga", "1d", 0.5, 0.5, 0.5]], "relaxed_in": "r²SCAN", "starting_structure": "a calculated one from the Alexandria database"}, "values": {"sites": null}, "ground_state": {"method": "r²SCAN", "program": "dft", "energy_above_hull_meV_per_atom": 81, "magnetic_order": "none"}, "notes_on_the_results": {"notes": ["The gradients are for atoms at rest. Vzz is the tensor's principal value of largest size, in 10²¹ V/m², and η its asymmetry. C_Q is the size of eQVzz/h, for ¹⁹⁷Au, which has spin 3/2 and Q = +547 mb (Stone, IAEA, INDC(NDS)-0833, 2021). None is given as a value, since a gradient at Au didn't settle.", "The gradient at Au didn't settle, since its Vzz of about +1.38 changes by 0.55 on a coarser mesh of k-points.", "Vzz at other sites: Mg −0.02, Ga +2.05.", "At another element's site that isn't called unsure, a coarser mesh of k-points may change the gradient by up to a quarter, or by 0.04 × 10²¹ V/m² where it is small."]}, "run_times": {"this_property": ["r²SCAN single point with electric field gradients (6 atoms, 2,916 k-points, 800 eV cutoff): 21 s on 16 vCPUs (AMD EPYC).", "r²SCAN single point with electric field gradients (6 atoms, 1,372 k-points, 800 eV cutoff): 35 s on 4 vCPUs (AMD EPYC).", "Together these used 7.9 vCPU-minutes."]}}